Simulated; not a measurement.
{"formula": "CoB2S4O16", "space_group": "P2_1/c", "property": "magnetic ground state among collinear orders", "method": {"name": "r²SCAN+U (U = 2.3 eV on Co)", "program": "dft", "known_error": "On oxides and halides with a U in our tests, it told rightly whether a magnet has a net moment or is an antiferromagnet in 158 of 184, missed measured ordered moments by 0.3 μB on average, and gave an order to 10 of 11 that really have none. Its competing phases and elements may have used one too. Put on one zero, their energies agreed within 0.13 meV per atom in nine of ten, but about one magnetic run in fifty ended in another state."}, "notes": ["The moments are spins alone, and a site's is that within a sphere whose radius is about 0.4 of its atom's shortest bond.", "In our tests on oxides, the gap in r²SCAN with a U missed measured ones by 0.5 eV on average, and was about as often too wide as too narrow."], "caution": "Some of these results are doubtful; see the notes after them.", "structure": {"cell": {"a": 7.896, "b": 8.138, "c": 9.624, "beta": 118.71}, "sites": [["Co", "2a", 0, 0, 0], ["B", "4e", 0.2813, 0.0518, 0.6297], ["S", "4e", 0.0025, 0.6241, 0.1659], ["S", "4e", 0.4463, 0.15, 0.1669], ["O", "4e", -0.0001, 0.1351, 0.1865], ["O", "4e", 0.0618, 0.73, 0.6165], ["O", "4e", 0.1283, 0.0209, 0.6745], ["O", "4e", 0.2011, 0.0726, 0.4569], ["O", "4e", 0.2888, 0.034, 0.0866], ["O", "4e", 0.3701, 0.2017, 0.7184], ["O", "4e", 0.4179, 0.5818, 0.1671], ["O", "4e", 0.452, 0.6953, 0.4151]], "relaxed_in": "r²SCAN+U (U = 2.3 eV on Co)", "starting_structure": "a calculated one from the Open Quantum Materials Database"}, "values": {"magnetic_order": "antiferromagnetic", "kind_of_order_is_decided_in_this_method": true, "net_moment_μB_per_formula_unit": 0.0, "site_moments_μB": {"Co": [2.65, -2.65]}, "list_of_orders": [{"order": "spins opposed in all of the Co–Co pairs at 6.30 Å and all at 7.90 Å", "energy_meV_per_magnetic_atom": -0.7}, {"order": "the ground state's order (spins opposed in all of the Co–Co pairs at 6.30 Å and none at 7.90 Å)", "energy_meV_per_magnetic_atom": -0.7}, {"order": "spins opposed in half of the Co–Co pairs at 6.30 Å and none at 7.90 Å", "energy_meV_per_magnetic_atom": -0.4}, {"order": "spins opposed in half of the Co–Co pairs at 6.30 Å and all at 7.90 Å", "energy_meV_per_magnetic_atom": -0.4}, {"order": "parallel spins", "energy_meV_per_magnetic_atom": 0}]}, "ground_state": {"method": "r²SCAN+U", "program": "dft", "energy_above_hull_meV_per_atom": 0}, "notes_on_the_results": {"notes": ["By their coarse meshes of k-points, the list's energies can be several meV off.", "The lowest orders that were compared lie within 1 meV per magnetic atom of each other, so in this method the crystal would order only below about 10 K, if at all, unless other pairs of spins couple more strongly.", "Spins are opposed in all of the Co–Co pairs at 6.30 Å and in none at 7.90 Å. The spins form alternating (001) layers, 4.2 Å apart. With its spins parallel, the net moment is 3.00 μB per formula unit, which counts the spin outside the spheres too.", "This is the lowest state found from seven collinear starts. The list's distances and energies, per Co, are from rougher runs with fewer k-points, on the structure relaxed from parallel spins. With the full k-points, and relaxed only where that promised a gain, this state lies 0.7 meV per Co below parallel spins. Relaxing this order promised next to no gain, so its structure is the one to which the parallel start relaxed. The list leaves out further states, from 0.0 up.", "The electrons with a U may settle in several states, and this is the lowest that a search found in this cell."]}}